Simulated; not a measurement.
{"formula": "TiFe2Co", "space_group": "F-43m", "property": "magnetic ground state among collinear orders", "method": {"name": "r²SCAN", "program": "dft", "known_error": "On metals of V to Ni other than oxides and halides in our tests, it told rightly whether a magnet has a net moment or is an antiferromagnet in 82 of 96, made strong magnets' net moments 14% too large on average, and gave moments to 13 of 22 that have no magnetic order. Its competing phases and elements may have used any of our builds. Put on one zero, their energies agreed within 0.13 meV per atom in nine of ten, but about one magnetic run in fifty ended in another state."}, "notes": ["The moments are spins alone, and a site's is that within a sphere whose radius is about 0.4 of its atom's shortest bond.", "A label such as Fe1 counts that element's sites, in the structure's order.", "The polarisation is averaged over about 0.1 eV.", "Moments that are too large can reverse the polarisation's sign, as they do in iron.", "r²SCAN puts the magnetic metals Cr, Fe and Co too low in energy beside many of their compounds, so one that has been made can seem unstable, most of all where that element is among its competing phases.", "In our tests r²SCAN made most magnetic metals' net moments too large, a few by over half. A weak moment can be several times too large, and even a large one may not be real."], "caution": "Some of these results are doubtful; see the notes after them.", "structure": {"cell": {"a": 5.812}, "sites": [["Ti", "4a", 0, 0, 0], ["Fe", "4b", 0.5, 0.5, 0.5], ["Fe", "4c", 0.25, 0.25, 0.25], ["Co", "4d", 0.75, 0.75, 0.75]], "relaxed_in": "r²SCAN", "starting_structure": "a calculated one from the Open Quantum Materials Database"}, "values": {"magnetic_order": "ferrimagnetic", "kind_of_order_is_decided_in_this_method": true, "net_moment_μB_per_formula_unit": 5.07, "magnetisation_T": 1.2, "site_moments_μB": {"Ti": -0.74, "Fe1": 2.91, "Fe2": 2.07, "Co": 1.56}, "spin_polarisation_at_fermi_level_percent": 22, "list_of_orders": [{"order": "parallel spins on Fe1, Fe2 and Co with Ti opposed", "energy_meV_per_magnetic_atom": 0}, {"order": "spins opposed in 1/4 of the Fe1–Fe2 pairs at 2.52 Å and 1/3 of the Co–Fe2 pairs at 2.91 Å", "energy_meV_per_magnetic_atom": 169}, {"order": "spins opposed in 1/4 of the Fe1–Fe2 pairs at 2.52 Å and half of the Co–Fe2 pairs at 2.91 Å", "energy_meV_per_magnetic_atom": 196}]}, "ground_state": {"method": "r²SCAN", "program": "dft", "energy_above_hull_meV_per_atom": 40}, "notes_on_the_results": {"notes": ["By their coarse meshes of k-points, the list's energies can be several meV off.", "This is the lowest state found from 18 collinear starts. The list's distances and energies, per Fe or Co atom, are from rougher runs with fewer k-points, on the structure relaxed from parallel spins. With the two compared states relaxed and with the full k-points, the best other state of short period whose large spins aren't parallel (spins opposed in 1/4 of the Fe1–Fe2 pairs at 2.52 Å and half of Co–Fe2 at 2.91 Å) lies 194 meV per Fe or Co atom higher. An order that turns over less often, as with two layers up and two down, or unevenly, as with one spin in four, lies closer to parallel spins, at +169 meV per Fe or Co atom in the rougher runs, but isn't counted as the best other state. The list leaves out further states, from +294 up."]}}